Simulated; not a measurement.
{"formula": "LiAmF4", "space_group": "I4_1/a", "property": "relaxed structure and formation energy", "method": {"name": "r²SCAN", "program": "dft", "known_error": "On compounds of Pa to Cm in our tests, with or without rVV10, it missed over 50 measured formation enthalpies by 0.07 to 0.08 eV per atom and 147 volumes by 2.2% on average."}, "notes": ["DFT took every step of the relaxation. No distortion of lower symmetry was looked for, except any that an order of spins or orbitals brings, so the crystal may be unstable against one.", "The values with spin–orbit coupling rest on a further run, with no atom moved and the spins started along c. All the others leave it out. With Pa to Cm we haven't tested the coupling's effect on the formation energy against measurement, and it can differ much between functionals and between programs.", "The hull is built from a list of measured and predicted phases of these elements, in the same method. Most of those were relaxed by a learned potential and then loosely by DFT, which in a few left the potential's cell as it was.", "In our tests the cohesive energies of Th to Cm missed by up to 1 eV per atom.", "The density takes Am's mass number as 243.", "The formation energy is relative to bcc Li, distorted double hcp Am (antiferromagnetic in r²SCAN, unlike the real metal) and F₂ molecules.", "Nearly all the compounds of Am from which the hull is built are copies of like elements' compounds, so a missing competing phase is likelier than usual.", "A partly filled 5f shell has several states in r²SCAN, and a calculation can end in one that is up to 0.1 eV per atom above the lowest, with another gap and another ranking of the magnetic orders. In our tests against measurement, r²SCAN bound trivalent americium too weakly, by about 0.8 eV for each Am atom, and tetravalent by 0.4. So it can make americium divalent where it really isn't.", "The moments on americium are the spins alone, without the orbital moment. In trivalent americium, the usual kind, the orbital moment cancels the spin, so americium may really have no moment.", "Americium has no stable isotope, so this crystal is radioactive.", "With spin–orbit coupling a gap in r²SCAN is usually too narrow, so it needn't be nearer the real one than the gap without.", "r²SCAN can choose the wrong magnetic order, or give one to a crystal that really has none."], "structure": {"origin_choice": 2, "cell": {"a": 5.267, "c": 11.291}, "sites": [["Li", "4a", 0, 0.25, 0.125], ["Am", "4b", 0, 0.25, 0.625], ["F", "16f", 0.1622, 0.0191, 0.7916]], "relaxed_in": "r²SCAN", "before_relaxation": {"source": "a guess, made by putting other elements into another crystal's structure, with its cell estimated from like compounds, by learned potentials and a fit to DFT's volumes", "space_group": "C2/c", "cell": {"a": 7.499, "b": 11.096, "c": 5.314, "beta": 134.5}, "sites": [["Li", "4e", 0, 0.1211, 0.25], ["Am", "4e", 0, 0.6257, 0.25], ["F", "8f", 0.1623, 0.2073, 0.1389], ["F", "8f", 0.2265, 0.4585, 0.3075]]}}, "values": {"formation_energy_eV_per_atom": -3.726, "energy_above_hull_meV_per_atom": 19, "cohesive_energy_eV_per_atom": 4.96, "band_gap_eV": 0.99, "gap_is_direct": true, "least_direct_gap_eV": 0.99, "density_g_per_cm3": 6.91, "volume_Å3_per_atom": 13.05, "magnetic_order": "antiferromagnetic", "kind_of_order_is_decided_in_this_method": true, "net_moment_μB_per_formula_unit": 0.0, "formation_energy_with_spin_orbit_eV_per_atom": -3.742, "band_gap_with_spin_orbit_eV": 0.59, "dimensions_of_bonding": 3, "is_polar": false, "nearest_neighbours_Å": {"Li–F": 1.9, "Am–F": 2.35}, "neighbours": {"Li": "4 F at 1.90 Å [LiF₄ tetrahedron, angles 104 to 121°]", "Am": "8 F (4 at 2.35 and 4 at 2.40 Å) [AmF₈ triangular dodecahedron]", "F": "1 Li at 1.90 Å and 2 Am at 2.35 and 2.40 Å"}, "shortest_distances_of_other_pairs_Å": {"Li–Am": 3.72, "Li–Li": 3.86, "Am–Am": 3.86}, "lowest_mixture_of_other_formulas": [{"formula": "AmF3", "space_group": "P6_3cm", "share_of_atoms": 0.667, "formation_energy_eV_per_atom": -4.032, "structure_is_by_analogy": true}, {"formula": "LiF", "space_group": "Fm-3m", "share_of_atoms": 0.333, "formation_energy_eV_per_atom": -3.171, "structure_is_from": "the Materials Project"}], "energy_above_that_mixture_meV_per_atom": 19}, "notes_on_the_results": {"notes": ["The crystal's relaxation began in space group C2/c with 12 atoms in the primitive cell, and ended within 0.03 Å of the higher symmetry of space group I4_1/a.", "Through its 4 F, Li shares corners with 8 Am. Through its 8 F, Am shares edges with 4 Am, and corners with 8 Li.", "Another structure of this formula, one built by analogy with a form of KSmF₄, in space group Pnma, lies 42 meV per atom above the crystal.", "The relaxed crystal is itself among the listed phases, one built by analogy with a form of LiYF₄.", "The band gap is direct, at the zone-boundary point k = (0.5, 0.5, 0). r²SCAN puts the filled 5f levels of americium too high and the empty ones too low, so the real gap may be much wider than r²SCAN's, as it was by 1.5 to 2 eV in our tests of three dioxides. Here k is in the reciprocal axes of the conventional cell."]}, "run_times": {"relaxation_and_ground_state": ["r²SCAN single point, 6 runs (12 atoms, spin-polarised): from 43 s (75 k-points, light settings) to 55 s (112 k-points, light settings) on 4 vCPUs (Intel Xeon), summing to 4.8 min.", "r²SCAN single point, 5 runs (spin-polarised): from 10 s (24 atoms, 45 k-points, light settings) to 43 s (12 atoms, 256 k-points) on 16 vCPUs, summing to 1.8 min.", "r²SCAN relaxation, 4 runs (12 atoms, spin-polarised): from 64 s (245 k-points, 2 steps) to 2.1 min (128 k-points, 11 steps) on 16 vCPUs, summing to 5.4 min.", "r²SCAN single point with band energies, 2 runs (12 atoms, 245 k-points, spin-polarised): 48 s (bands at 44 k-points) and 58 s (bands at 236 k-points) on 16 vCPUs (Intel Xeon).", "r²SCAN single point with band energies (12 atoms, 75 k-points, bands at 12 k-points, spin-polarised): 69 s on 4 vCPUs (Intel Xeon).", "r²SCAN+SOC single point with band energies, 2 runs (12 atoms, 75 k-points): 1.7 min (bands at 12 k-points) and 3.6 min (with a search for the band edges over many further k-points) on 16 vCPUs (Intel Xeon).", "Together these used 4.2 vCPU-hours."]}}